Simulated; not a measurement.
{"series": "Films of TaPd3 (space group I4/mmm) with diffuse faces", "what_changes": "the face and the current's direction", "about": "These values are gathered from the members' own records, and the series may have further members that aren't given here. A pair of members is compared in the methods that have both. The methods disagree on it if two put it in opposite orders, each by more than any stated margin, and it's otherwise too close to tell if one is within that margin. Signs are counted likewise. A percentage is null where the mean size is within the margin. Agreement between methods doesn't show that they're right.", "quantities": [{"quantity": "the resistivity at 10 nm and 295 K, in µΩ cm", "methods_and_checks": ["Plane-wave PAW DFT, on perfect crystals, each at its functional's own 0 K lattice. Each film or square line is a flawless single crystal at 295 K, with the bulk's bands, and with walls that are assumed to scatter every electron diffusely. Grain boundaries, liners, surface states and confinement are left out, so the narrowest widths only show that model's limit. It's solved in the relaxation-time approximation, in which each state takes the transport time of the nearest patch of the Fermi surface in the bulk's full Boltzmann solution for scattering by phonons. A mean is over 192 evenly spread orientations, as for long grains in series. This model passed its lab check on elemental metals' films. With diffuse faces the main method differed from 16 measured rises in resistivity of thin single-crystal films, of 6 elemental metals and nearly all from one laboratory, by 39% on average (12 too low), where our limit for passing is 50%, and gave about half of the one magnet's. It differed from 12 less certain values by a factor of 1.5 on average. An earlier study of this model missed a stricter limit on more films. Lines are unchecked. No compound has a firm check. The indices count a conventional cell whose a, b and c are 3.90, 3.90 and 8.01 Å."], "members": [{"member": "(001), with the current along [100]", "r²SCAN": 15.1, "PBEsol": 15.1, "RPBE": 16.1, "r²SCAN with spin–orbit coupling": 15.3}, {"member": "(001), with the current at right angles to [100]", "r²SCAN": 15.1, "PBEsol": 15.1, "RPBE": 16.1, "r²SCAN with spin–orbit coupling": 15.3}, {"member": "(100), with the current along [010]", "r²SCAN": 13.4, "PBEsol": 13.3, "RPBE": 14.4, "r²SCAN with spin–orbit coupling": 13.9}, {"member": "(100), with the current at right angles to [010]", "r²SCAN": 22.2, "PBEsol": 21.1, "RPBE": 24.7, "r²SCAN with spin–orbit coupling": 23.7}, {"member": "(110), with the current along [1-11]", "r²SCAN": 20.8, "PBEsol": 20.0, "RPBE": 22.8, "r²SCAN with spin–orbit coupling": 22.1}, {"member": "(110), with the current at right angles to [1-11]", "r²SCAN": 19.1, "PBEsol": 18.6, "RPBE": 20.6, "r²SCAN with spin–orbit coupling": 20.0}, {"member": "(101), with the current along [010]", "r²SCAN": 13.7, "PBEsol": 13.6, "RPBE": 14.6, "r²SCAN with spin–orbit coupling": 14.1}, {"member": "(101), with the current at right angles to [010]", "r²SCAN": 19.6, "PBEsol": 18.6, "RPBE": 21.7, "r²SCAN with spin–orbit coupling": 20.8}, {"member": "(111), with the current along [1-10]", "r²SCAN": 17.4, "PBEsol": 17.2, "RPBE": 18.3, "r²SCAN with spin–orbit coupling": 17.9}, {"member": "(111), with the current at right angles to [1-10]", "r²SCAN": 21.0, "PBEsol": 19.9, "RPBE": 23.2, "r²SCAN with spin–orbit coupling": 22.4}], "agreement": {"margin": 0.2, "all methods": {"on_each_member's_sign": {"agree": 10, "disagree": 0}, "on_each_pair's_order": {"agree": 41, "disagree": 0, "too_close_to_tell": 4}}, "PBEsol against r²SCAN": {"on_each_member's_sign": {"agree": 10, "disagree": 0}, "on_each_pair's_order": {"agree": 42, "disagree": 0, "too_close_to_tell": 3}, "mean_difference": -0.49, "mean_absolute_difference_as_percent_of_the_mean_size": 2.8, "mean_absolute_difference_in_changes_between_members_as_percent_of_their_mean_size": 14.1}, "RPBE against r²SCAN": {"on_each_member's_sign": {"agree": 10, "disagree": 0}, "on_each_pair's_order": {"agree": 42, "disagree": 0, "too_close_to_tell": 3}, "mean_difference": 1.51, "mean_absolute_difference_as_percent_of_the_mean_size": 8.5, "mean_absolute_difference_in_changes_between_members_as_percent_of_their_mean_size": 18.7}, "r²SCAN with spin–orbit coupling against r²SCAN": {"on_each_member's_sign": {"agree": 10, "disagree": 0}, "on_each_pair's_order": {"agree": 42, "disagree": 0, "too_close_to_tell": 3}, "mean_difference": 0.81, "mean_absolute_difference_as_percent_of_the_mean_size": 4.6, "mean_absolute_difference_in_changes_between_members_as_percent_of_their_mean_size": 15.6}}}]}